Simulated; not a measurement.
{"formula": "RbF·H2O", "space_group": "Pnma", "property": "surface energy and band edges", "of": {"face": "(1 0 0)", "termination": "Rb, with F at 1.11 Å beneath it as cut"}, "method": {"name": "r²SCAN on a slab, with HSE06 for the band edges that are marked so", "program": "dft", "known_error": "In our tests on ten faces, ionisation energies were on average 0.4 eV off in HSE06 and 0.8 in r²SCAN, and up to 1.1 and 1.7 too low (MgO), and seven faces' affinities 0.3 and 0.4 eV off on average, and up to 0.9 and 1.2; the surface energy is untested."}, "notes": ["The cut parts a slightly buckled plane of atoms, and a face that ends in the whole plane can have very different values.", "The slab is bare and stoichiometric. A learned potential (PET-OMat) chose its cut and starting positions, from which r²SCAN relaxed it, with its middle held. A reconstruction may have been missed.", "The remaining notes are on the crystal's structure and ground state.", "The gap in r²SCAN is typically 20 to 30% too narrow, by our tests."], "caution": "Some of these results are doubtful; see the notes after them.", "values": {"surface_energy_J_per_m2": 0.32, "ionisation_energy_eV": 5.73, "electron_affinity_eV": -0.57, "ionisation_energy_hse06_eV": 6.69, "electron_affinity_hse06_eV": -0.81, "tensile_surface_stress_averaged_over_directions_N_per_m": -0.1, "outer_atoms_move_out_from_slab_middle_A": {"Rb": -0.31}}, "structure": {"cell": {"a": 7.994, "b": 4.172, "c": 8.284}, "sites": [["Rb", "4c", 0.2406, 0.25, 0.0472], ["O", "4c", 0.4942, 0.25, 0.7977], ["H", "8d", 0.0325, 0.0621, 0.7647], ["F", "4c", 0.398, 0.25, 0.3595]], "relaxed_in": "r²SCAN", "starting_structure": "a calculated one from the Materials Project", "slab": {"atoms": 60, "thickness_A": 24.0, "surface_cell": {"a": 4.17, "b": 8.28, "gamma": 90.0}}}, "ground_state": {"method": "r²SCAN", "program": "dft", "energy_above_hull_meV_per_atom": 0, "magnetic_order": "none"}, "notes_on_the_results": {"notes": ["The slab's lowest empty level lies 0.7 eV below the crystal's conduction band. It isn't counted as a state of the face, since it is bound by under 0.7 eV, if at all, and so probably spreads into the vacuum.", "The gap is wider than any in our tests, so the band edges may be off by more than in those.", "The cut breaks 5.8 Rb–F (2.88 Å) and 5.8 Rb–O (2.89 Å) bonds per nm², besides 11.6 Rb–O (3.24 Å) contacts, for the two new faces together.", "Another cut of this face gives 0.25 J/m²."]}, "run_times": {"this_property": ["The learned potential PET-OMat, first guess at the structure, which DFT may not use (20 atoms): 8 s on 4 vCPUs (Intel Xeon).", "The learned potential PET-OMat, screening and relaxations of candidate slabs, 3 runs (at most 128 atoms): from 89 s (1 face) to 15 min (13 faces) on 16 vCPUs (AMD EPYC), summing to 20 min.", "r²SCAN relaxation in a fixed cell, 10 runs (cell with vacuum): from 20 s (60 atoms, 8 k-points, 3 steps) to 55 s (100 atoms, 6 k-points, 4 steps) on 16 vCPUs (Intel Xeon), summing to 5.8 min.", "r²SCAN single point, 10 runs (cell with vacuum): from 10 s (40 atoms, 15 k-points) to 39 s (100 atoms, 9 k-points) on 16 vCPUs (Intel Xeon), summing to 4.0 min.", "r²SCAN single point, 8 runs: from 10 s (20 atoms, 50 k-points) to 45 s (40 atoms, 15 k-points, cell with vacuum) on 4 vCPUs (Intel Xeon), summing to 2.9 min.", "r²SCAN single point with band energies, 5 runs (cell with vacuum): from 53 s (60 atoms, 10 k-points, bands at 21 k-points) to 84 s (100 atoms, 9 k-points, bands at 14 k-points) on 16 vCPUs (Intel Xeon), summing to 5.4 min.", "r²SCAN single point with band energies (20 atoms, 45 k-points, bands at 1 k-point): 9 s on 4 vCPUs (Intel Xeon).", "HSE06 single point with band energies (20 atoms, 45 k-points, bands at 1 k-point): 19 s on 16 vCPUs (Intel Xeon).", "HSE06 single point, 5 runs (cell with vacuum): from 30 s (40 atoms, 6 k-points) to 1.9 min (60 atoms, 4 k-points) on 16 vCPUs (Intel Xeon), summing to 5.3 min.", "Together these used 11 vCPU-hours.", "These runs were for 5 cuts of its faces together."]}}